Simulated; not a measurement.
{"formula": "Rb4IrSbCl12", "space_group": "P4/mmm", "property": "electric field gradients and quadrupole couplings", "method": {"name": "r²SCAN+rVV10", "program": "dft", "known_error": "These runs use the DFT code's usual PAW data, as the ground state did."}, "notes": ["The gradients are for atoms at rest. Vzz is the tensor's principal value of largest size. A coupling is the size of eQVzz/h, for the isotope's tabulated quadrupole moment Q (Stone, IAEA, INDC(NDS)-0833, 2021). A site's number counts its element's sites in the structure's order.", "Spin–orbit coupling is left out, which can move the gradients at and beside Ir and Sb. In our tests it moved some heavy elements' by next to nothing, and Bi's in Bi₂Se₃ by over half.", "The gradients are those of the magnetic state, whose order, uneven filling of the orbitals or slight distortion can give a site a gradient or an asymmetry that the structure's symmetry forbids. Where it makes a site's atoms differ, the largest is given. An NQR line leaves out the hyperfine field of that order, which would split it.", "The remaining notes are on the crystal's structure and ground state.", "Without a U, r²SCAN+rVV10 can turn an insulating oxide or halide with moments into a metal.", "r²SCAN+rVV10 can give a metal moments that are too large, or that the real one lacks, and can choose the wrong order."], "caution": "The crystal's structure or ground state is in some doubt; see the notes after the results.", "values": {"sites": {"Rb": {"Vzz_1e21_V_per_m2": -1.3, "asymmetry": 0.33, "isotope": "87Rb", "quadrupole_coupling_size_MHz": 4.19, "highest_NQR_line_MHz": 2.13}, "Ir": {"Vzz_1e21_V_per_m2": -6.29, "asymmetry": 0.0, "Vzz_axis": "along c (towards a neighbouring Cl)", "isotope": "191Ir", "quadrupole_coupling_size_MHz": 124, "highest_NQR_line_MHz": 62.0}, "Sb": {"Vzz_1e21_V_per_m2": 0.88, "asymmetry": 0.0, "isotope": "121Sb", "quadrupole_coupling_size_MHz": 11.6, "highest_NQR_line_MHz": 3.48}, "Cl1": {"Vzz_1e21_V_per_m2": 19.3, "asymmetry": 0.0, "isotope": "35Cl", "quadrupole_coupling_size_MHz": 38.0, "highest_NQR_line_MHz": 19.0}, "Cl2": {"Vzz_1e21_V_per_m2": 21.2, "asymmetry": 0.0, "isotope": "35Cl", "quadrupole_coupling_size_MHz": 41.9, "highest_NQR_line_MHz": 20.9}, "Cl3": {"Vzz_1e21_V_per_m2": 18.9, "asymmetry": 0.05, "isotope": "35Cl", "quadrupole_coupling_size_MHz": 37.3, "highest_NQR_line_MHz": 18.7}, "Cl4": {"Vzz_1e21_V_per_m2": 21.9, "asymmetry": 0.0, "isotope": "35Cl", "quadrupole_coupling_size_MHz": 43.2, "highest_NQR_line_MHz": 21.6}}}, "structure": {"cell": {"a": 6.96, "c": 10.012}, "sites": [["Rb", "4i", 0, 0.5, 0.229], ["Ir", "1a", 0, 0, 0], ["Sb", "1d", 0.5, 0.5, 0.5], ["Cl", "2g", 0, 0, 0.2356], ["Cl", "2h", 0.5, 0.5, 0.2572], ["Cl", "4j", 0.2386, 0.2386, 0], ["Cl", "4k", 0.2539, 0.2539, 0.5]], "relaxed_in": "r²SCAN+rVV10", "starting_structure": "a guess, made by putting other elements into another crystal's structure, and relaxing or resizing it with learned potentials"}, "ground_state": {"method": "r²SCAN+rVV10", "program": "dft", "energy_above_hull_meV_per_atom": 0, "magnetic_order": "ferromagnetic"}, "notes_on_the_results": {"notes": ["By Löwdin's projections in the DFT code, Ir's d orbitals hold 7.58 electrons, and dxy + dx²−y² − (dxz + dyz)/2 − dz² is −0.10, with z along the axis of Vzz. These counts move charge from anions to cations, so they compare only between sites with like neighbours, and to about 0.03 electron. A positive imbalance makes Vzz more positive, but uneven p orbitals, which aren't counted, often outweigh it.", "The gradient at Ir is less sure than the known error says.", "At Rb, Sb, Cl1, Cl2, Cl3 and Cl4, a coarser mesh of k-points may change the gradient by up to a quarter, or by 0.04 × 10²¹ V/m² where it is small.", "The remaining notes are on the crystal's structure and ground state.", "The ground state's Fermi level lies about 0.5 eV below a gap of about 1.8 eV, with 2 holes between them for every 18 atoms.", "Spin–orbit coupling takes the ground state's density of states at the Fermi level from 0.23 to 0.40 per eV per atom.", "The moments vanish in a run with spin–orbit coupling, so the magnetic order that is given may exist only without it."]}, "run_times": {"this_property": ["r²SCAN+rVV10 single point with electric field gradients (18 atoms, 392 k-points, spin-polarised): 3.5 min on 4 vCPUs (Intel Xeon).", "r²SCAN+rVV10 single point with electric field gradients on a coarser k-mesh as a check (18 atoms, 245 k-points, spin-polarised): 2.6 min on 4 vCPUs (Intel Xeon).", "r²SCAN+rVV10 single point (18 atoms, 490 k-points, spin-polarised): 2.6 min on 16 vCPUs (Intel Xeon).", "Together these used 67 vCPU-minutes."]}}